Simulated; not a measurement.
{"formula": "HfPt", "space_group": "Cmcm", "property": "electron–phonon coupling and superconductivity", "method": {"name": "Harmonic phonons and their coupling to the electrons by linear response in r²SCAN, without spin–orbit coupling, and then the isotropic Eliashberg equations, with an assumed μ* of 0.13, the conventional value (arXiv:cond-mat/9604124), which we take at the phonons' root mean square energy", "program": "dft", "known_error": "In our tests on 39 superconductors it gave 0.3 to 5.5 times the measured transition temperature, and typically 1.3 times, on 20 its λ was typically 1.5 times the value inferred from experiment, and a few metals that hardly superconduct, or don't, got transitions of up to 12 K."}, "notes": ["The mesh of phonons stands for a supercell 14 Å wide. The electrons' smearing of 0.4 eV, with which the phonons were calculated, can hide a weak charge-density wave. For the sums over the Fermi surface, the phonons and their coupling were interpolated onto a much denser mesh.", "Spin–orbit coupling is left out, which may matter with Pt.", "A transition temperature of zero means that none was found down to 0.1 K."], "caution": "Some of these results are doubtful; see the notes after them.", "values": {"electron_phonon_coupling_lambda": 0.28, "lambda_by_the_element_that_moves": {"Hf": 0.14, "Pt": 0.15}, "three_lowest_branches_share_of_lambda_percent": 48, "most_strongly_coupled_share_of_the_zone_that_gives_half_of_lambda_percent": 33, "superconducting_temperature_K": 0.0, "superconducting_temperature_at_other_mu_star_K": {"0.10": 0, "0.16": 0}, "superconducting_temperature_anisotropic_K": 0.0, "sommerfeld_coefficient_with_phonon_enhancement_mJ_per_K2_per_mol_of_formula_units": 2.4, "states_of_both_spins_at_fermi_level_per_eV_per_atom": 0.39, "plasma_energy_eV": 4.1, "root_mean_square_fermi_speed_1e6_m_per_s": 0.55, "coupling_weighted_logarithmic_mean_phonon_energy_meV": 9.3, "coupling_weighted_root_mean_square_phonon_energy_meV": 12, "lambda_times_mean_square_phonon_energy_meV2": 43, "phonon_energy_below_which_half_of_lambda_lies_meV": 12, "highest_phonon_energy_meV": 20}, "structure": {"cell": {"a": 3.381, "b": 10.321, "c": 4.277}, "sites": [["Hf", "4c", 0, 0.1421, 0.25], ["Pt", "4c", 0, 0.4074, 0.25]], "relaxed_in": "r²SCAN", "starting_structure": "a calculated one from the Materials Project"}, "ground_state": {"method": "r²SCAN", "program": "dft", "energy_above_hull_meV_per_atom": 0, "magnetic_order": "none"}, "notes_on_the_results": {"notes": ["A separate calculation in PBEsol, with spin–orbit coupling, found an imaginary harmonic phonon, of 1.5i meV. That instability is slight enough to be an error of the meshes or the functional, but it makes these values less sure.", "With an eighth of the points on the mesh for the Fermi surface, λ comes out 1% higher. The full mesh's density of states is within 3% of the converged one. There were 2 runs, in which the phonons' mesh, the k-points and the Fermi surface's mesh stood for supercells of the following widths. At 13, 38 and 103 Å, the softest phonons depended much on their interpolation, and λ was 0.31. The run at 14, 29 and 116 Å gave this result. At q = (0, 0, 0.5) and q = (0, 1, 0.5) in the reciprocal axes of the cell that is given, where a distortion would double the primitive cell, the phonons are merely interpolated, so an instability there could be missed. Plainly interpolated, some phonons would be imaginary, and only their correction on a finer mesh of k-points makes them real, so λ is rougher than usual."]}, "run_times": {"this_property": ["r²SCAN single point (4 atoms, 144 k-points): 6 s on 4 vCPUs (AMD EPYC).", "r²SCAN relaxation (4 atoms, 540 k-points, 5 steps): 16 s on 4 vCPUs (AMD EPYC).", "r²SCAN relaxation (4 atoms, 3,000 k-points, 5 steps): 20 s on 16 vCPUs (AMD EPYC).", "r²SCAN DFPT electron–phonon coupling with its ground state, Boltzmann resistivity and Eliashberg equations, 2 runs (4 atoms, 36-point q-mesh, 18,432-point fine k- and q-mesh): 7.4 min (288 k-points) and 10 min (972 k-points) on 60 vCPUs (Intel Xeon).", "Together these used 18 vCPU-hours."]}}